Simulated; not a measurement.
{"title": "Selective deposition: the packing of a layer of hexyne [3-hexyne] on bare Mo(110)", "series": [{"series": "Selective deposition: a layer of hexyne [3-hexyne] on each surface", "what_changes": "the surface"}, {"series": "Selective deposition: a layer of each inhibitor on bare Mo(110)", "what_changes": "the inhibitor"}], "layer": "a layer of C₆H₉ from hexyne, held by C–Mo bonds", "equation": "hexyne → C₆H₉* + ½ H₂", "notation": "A star marks what is bound to the surface.", "method": {"slab": "The slab was cut from the bulk crystal, with 4 atomic layers. The lowest 2 are held at the bulk's places. Its pattern was then repeated in a wider cell. For this record DFT relaxed all but the 44 held atoms of the slab's 88 (Mo₈₈), in a periodic cell of 12.96 by 13.34 Å at 117° (1.54 nm²) that is 25 Å high.", "dft": "Plane-wave PAW DFT, with a cutoff of 510 eV (around which the plane waves fade out), a 2×2 mesh of k-points shifted from Γ by 0.5 and 0.5 of a step, Gaussian smearing of 0.2 eV and a dipole correction. Each gas is one molecule in a box, at the same cutoff. Structures were converged on r²SCAN+rVV10's own forces, nearly always to 0.04 eV/Å, and to 0.1 unless a doubt says otherwise, by our optimiser, in which a learned potential only chooses the next point. Each energy is then a single point with a search for lower electronic states, magnetic ones included. The values in optB88-vdW, rev-vdW-DF2 and RPBE are such single points on r²SCAN+rVV10's structures, and not those methods' own minima or saddles. RPBE has no dispersion term, so can put a state that dispersion binds, as it does a large adsorbed molecule, far too high.", "form": "Its form is the product of a first reaction on the clean face: scission of one of its C–H bonds. Our rule on r²SCAN+rVV10's rates picked it as the likeliest to last, of the forms that were calculated. The hydrogen that it leaves on the face is taken to go as H₂, with no barrier calculated. The fragment may well go on to lose more, which this layer leaves out.", "search": "Molecules were added one at a time, from 597 starts in all, which the potential PET-MAD (PET-MAD-S 1.6, learned from r²SCAN without spin), with D3(BJ) added, relaxed and ranked. The molecules could change their sites, and evenly spaced starts were tried too. The best were also annealed from 450 K with a second learned potential. At each listed coverage DFT took a few steps from the best few of each search, and relaxed the lowest. A lower packing may exist."}, "known_errors": ["This method's transition states missed our check against measurements: r²SCAN+rVV10 put 18 of 19, mostly of small molecules on silicon and metals, lower against the gas than experiments do, and was off by 0.38 eV on average (76% of their mean size, or 3.7 decades in a rate at 250 °C), and rev-vdW-DF2 by 0.30 eV (59%). A second check judged r²SCAN+rVV10's mean errors by pass marks that we fixed beforehand. Its measurements are mostly of small molecules, and its desorptions mostly of weakly bound ones, near 200 K. The 55 free-energy barriers to desorption from metals were 22% off, mostly too high, which passes, but is no better than guessing one value for all (rev-vdW-DF2 was 30% off, mostly too low, and misses). Without Au and Ag r²SCAN+rVV10's error is 32%, which would miss. The 31 on bare oxides and graphite were 18% off, which passes (rev-vdW-DF2 was 29% off, and misses). The 20 prefactors of desorption were 1.5 decades off, mostly too high, which only just passes, but is no better than guessing one value for all. The 16 free-energy barriers to a first reaction on metals were 26% off, mostly too low, which misses (rev-vdW-DF2 was 26% off, mostly too low, and misses). The 14 free-energy barriers to a layer's decomposition on metals were 51% off, mostly too high, which misses, and is no better than guessing one value for all (rev-vdW-DF2 was 50% off, and misses). The worst was four times too high, in a perfect layer that left its fragments no free site, and 3 more layers gave no value. The 10 chances that a precursor reacts at a collision were 4.2 decades off, too high in 8, which misses, and is no better than guessing one value for all (rev-vdW-DF2 was 4.0 decades off, too high in 8, and misses). About half of those references are our estimates from the dose that saturates a face, whereas the calculation is for its best site. The 12 chances that H₂ or CH₄ reacts at a collision with a metal were 1.6 decades off, too high in 12, which passes (rev-vdW-DF2 was 1.0 decades off, too high in 10, and passes). The 43 full layers' densities were 27% off, which misses. On metals the outcome was right for 42 of 43 molecules that react on heating, and 18 of 27 that leave whole, which misses. Another 5 of its slowest cases hadn't ended. No rate was checked for a precursor of Mo, Ru or Hf, on a native oxide, or for any precursor on a layer.", "Of 30 random early layers that were searched again, twice as hard and from another seed, 28 (nine on conductors) were compared in r²SCAN+rVV10, as the other two had since been given another form. The full layer's count changed in 10 (36%), by one molecule in seven and by two in three, so its density is rough. At the same coverage the mean energy of adding moved by 0.05 eV on average (4% of its mean size), either way. The first molecule's moved by over 0.1 eV in five, and by 0.69 eV (32%) at most.", "Every molecule takes one form, that of the first on the clean face, and counts only if it lies about as close to the face as that. Later reactions, such as further bonds to the face or cross-links, are left out, as are the barriers to adding each molecule. The cell holds a whole number of molecules, so the density comes in steps of 0.65 per nm². A real layer has disorder and gaps that so small a cell can't show.", "Energies are electronic ones, extrapolated to no smearing, with no zero-point, thermal or entropy terms and no spin–orbit coupling. They hold for this slab and coverage, and the slab's size wasn't varied for this case.", "These are calculated steps on ideal slabs, and no forecast of whether or where a film grows, even where the methods agree. A rule that we built on such steps called 22 of 50 published cases of selective deposition rightly (44%), where always saying “no selectivity” gets 25."], "coverages": {"about": "An energy of adding is the equation's, for each molecule that was added since the row before, and is negative where that is favourable. Heights are those of each molecule's top atom above the clean face's four highest heavy atoms. The hidden share and the widest opening (a circle's diameter) are of the molecules' van der Waals spheres, seen from straight above. The spacing is the mean distance to the nearest molecule's foot. Charges are Bader's, for each molecule's largest fragment. All but the energies are r²SCAN+rVV10's.", "in_order": [{"molecules": 0, "per_nm2": 0.0, "dipole_e_Å": 0.1, "work_function_eV": 4.76}, {"molecules": 1, "per_nm2": 0.7, "energy_of_adding_eV": {"r²SCAN+rVV10": -3.76, "rev-vdW-DF2": -3.53, "optB88-vdW": -3.39, "RPBE": -2.05}, "bonds_to_the_face": {"C–Mo": {"for_each_molecule": 7.0, "mean_Å": 2.25}}, "heights_Å": [4.7], "spacing_Å": 13.0, "hidden_share": 0.22, "widest_opening_Å": 8.5, "charge_e": -1.27, "dipole_e_Å": 0.48, "work_function_eV": 4.31}, {"molecules": 2, "per_nm2": 1.3, "bonds_to_the_face": {"C–Mo": {"for_each_molecule": 7.0, "mean_Å": 2.26}}, "heights_Å": [4.7, 4.7], "spacing_Å": 6.3, "hidden_share": 0.44, "widest_opening_Å": 6.8, "charge_e": -1.31, "dipole_e_Å": 0.76, "work_function_eV": 3.97}, {"molecules": 3, "per_nm2": 2.0, "bonds_to_the_face": {"C–Mo": {"for_each_molecule": 7.0, "mean_Å": 2.26}}, "heights_Å": [4.7, 4.7, 4.7], "spacing_Å": 4.8, "hidden_share": 0.65, "widest_opening_Å": 5.4, "charge_e": -1.32, "dipole_e_Å": 0.94, "work_function_eV": 3.77}, {"molecules": 4, "per_nm2": 2.6, "bonds_to_the_face": {"C–Mo": {"for_each_molecule": 7.0, "mean_Å": 2.27}}, "heights_Å": [4.7, 4.7, 4.7, 4.8], "spacing_Å": 4.9, "hidden_share": 0.84, "widest_opening_Å": 1.9, "charge_e": -1.33, "dipole_e_Å": 1.08, "work_function_eV": 3.59}, {"molecules": 5, "per_nm2": 3.3, "is": "the full layer", "bonds_to_the_face": {"C–Mo": {"for_each_molecule": 7.2, "mean_Å": 2.26}}, "heights_Å": [4.4, 4.7, 4.7, 4.9, 4.9], "spacing_Å": 4.8, "hidden_share": 0.96, "widest_opening_Å": 0.9, "charge_e": -1.37, "dipole_e_Å": 1.25, "work_function_eV": 3.37}, {"molecules": 6, "per_nm2": 3.9, "is": "one more than the full layer", "bonds_to_the_face": {"C–Mo": {"for_each_molecule": 7.2, "mean_Å": 2.3}}, "heights_Å": [4.9, 4.9, 5.0, 5.1, 5.1, 5.1], "spacing_Å": 4.0, "hidden_share": 1.0, "widest_opening_Å": 0.3, "charge_e": -1.29, "dipole_e_Å": 1.27, "work_function_eV": 3.35}]}, "full_layer": {"criterion": "By our own criterion the layer is full once further molecules would each gain over 2.0 eV less than the first, on average. That is, roughly and within bounds of our own, how much more weakly a molecule could bind and still be taken up and stay at 200 °C.", "molecules": 5, "per_nm2": 3.3, "count_by_each_method_among_the_listed_coverages": {"r²SCAN+rVV10": 5, "rev-vdW-DF2": 5, "optB88-vdW": 5, "RPBE": 4}}, "values": [{"quantity": "the energy of adding the first molecule", "eV": {"r²SCAN+rVV10": -3.76, "rev-vdW-DF2": -3.53, "optB88-vdW": -3.39, "RPBE": -2.05}, "agreement": "The slab's 3 methods with dispersion agree on the sign, and span 0.37 eV, or 10% of r²SCAN+rVV10's value. RPBE, without dispersion, has the same sign as r²SCAN+rVV10."}, {"quantity": "the mean energy of adding a molecule, up to the full layer", "eV": {"r²SCAN+rVV10": -3.3, "rev-vdW-DF2": -3.06, "optB88-vdW": -2.96, "RPBE": -1.2}, "agreement": "The slab's 3 methods with dispersion agree on the sign, and span 0.34 eV, or 10% of r²SCAN+rVV10's value. RPBE, without dispersion, has the same sign as r²SCAN+rVV10."}], "notes": ["On a 3×3 mesh of k-points, r²SCAN+rVV10 moves the first molecule's energy by -0.01 eV (0%).", "On a 3×3 mesh of k-points, r²SCAN+rVV10 moves the full layer's mean energy by +0.00 eV (0%)."], "structure": {"about": "The full layer as r²SCAN+rVV10 relaxed it, in Å, without the hydrogens on carbon. The vacuum lies along +z.", "cell_in_the_plane": [[12.96, 0.0], [-6.1, 11.86]], "molecules": ["C 2.30 3.35 15.82; C 3.48 3.25 14.88; C 4.06 4.34 14.14; C 5.05 5.35 14.20; C 5.50 5.98 15.51; C 6.30 5.08 16.44", "C 0.82 6.27 15.98; C 0.37 6.67 14.59; C -0.94 6.32 14.05; C -2.37 6.53 14.10; C -3.28 6.81 15.27; C -2.75 7.85 16.24", "C 7.47 10.56 15.98; C 6.71 11.42 14.99; C 5.74 10.80 14.15; C 4.86 9.70 14.23; C 4.42 9.19 15.60; C 3.97 10.28 16.57", "C 0.48 9.77 16.02; C 0.76 10.77 14.92; C -0.25 11.44 14.15; C -1.65 11.68 14.17; C -2.53 11.69 15.40; C -1.95 12.23 16.70", "C 7.35 1.98 15.88; C 8.44 1.64 14.90; C 9.11 2.67 14.14; C 10.13 3.61 14.34; C 10.60 3.78 15.79; C 11.50 2.64 16.25"], "atoms_of_the_face_that_they_are_bonded_to": "Mo 6.13 6.43 12.66; Mo 4.23 11.28 12.62; Mo 3.80 8.64 12.66; Mo 3.45 5.92 12.64; Mo 8.06 1.58 12.66; Mo 1.42 10.76 12.79; Mo 1.22 8.13 12.65; Mo 0.64 5.50 12.70; Mo 5.74 3.75 12.63; Mo 5.41 1.14 12.65; Mo -1.23 10.18 12.54; Mo -1.53 7.69 12.49; Mo -1.97 4.81 12.79; Mo 3.03 3.20 12.66; Mo 2.79 0.50 12.73; Mo 8.82 6.97 12.68; Mo 8.40 4.23 12.66; Mo 0.09 0.02 12.74; Mo 6.49 9.11 12.64; Mo 10.73 2.15 12.60"}, "run_times": ["search for a layer's packing with the learned potential PET-MAD and D3(BJ), 7 runs (103 to 193 atoms): 213 to 1,330 s each on 32 vCPUs (AMD EPYC, Intel Xeon).", "r²SCAN+rVV10 relaxation, with the learned potential PET-MAD choosing the steps, 3 runs (88 to 148 atoms): 90 to 249 s each on 16 vCPUs (AMD EPYC).", "r²SCAN+rVV10 single point, with a search for lower electronic states, 10 runs (88 to 178 atoms): 691 to 1,537 s each on 16 vCPUs (AMD EPYC).", "anneals by molecular dynamics, and relaxations with a learned potential, and not DFT, 6 runs (103 to 178 atoms): 125 to 192 s each on one shared H100.", "r²SCAN+rVV10 start of a relaxation, with the learned potential PET-MAD choosing the steps, 30 runs (103 to 178 atoms): 135 to 566 s each on 16 vCPUs (AMD EPYC).", "r²SCAN+rVV10 relaxation of a molecule in the DFT code, with the learned potential PET-MAD choosing the steps, 2 runs (2 to 16 atoms): 13 to 45 s each on 8 vCPUs (AMD EPYC).", "r²SCAN+rVV10 single point of a molecule in the DFT code, with a search for lower electronic states, 2 runs (2 to 16 atoms): 14 to 49 s each on 8 vCPUs (AMD EPYC).", "search for a layer's weakest molecule with the learned potential PET-MAD and D3(BJ) (163 atoms): 44 s on 16 vCPUs (AMD EPYC).", "rev-vdW-DF2 single point, with a search for lower electronic states, 8 runs (88 to 178 atoms): 475 to 756 s each on 16 vCPUs (AMD EPYC, Intel Xeon).", "optB88-vdW single point, with a search for lower electronic states, 8 runs (88 to 178 atoms): 423 to 686 s each on 16 vCPUs (AMD EPYC).", "RPBE single point, with a search for lower electronic states, 8 runs (88 to 178 atoms): 427 to 835 s each on 16 vCPUs (AMD EPYC, Intel Xeon).", "rev-vdW-DF2 single point of a molecule in the DFT code, with a search for lower electronic states, 2 runs (2 to 16 atoms): 14 to 28 s each on 8 vCPUs (AMD EPYC).", "optB88-vdW single point of a molecule in the DFT code, with a search for lower electronic states, 2 runs (2 to 16 atoms): 14 to 27 s each on 8 vCPUs (AMD EPYC).", "RPBE single point of a molecule in the DFT code, with a search for lower electronic states, 2 runs (2 to 16 atoms): 7 to 15 s each on 8 vCPUs (AMD EPYC).", "r²SCAN+rVV10 single point, with a search for lower electronic states, 2 runs (103 to 163 atoms): 716 to 1,048 s each on 32 vCPUs (AMD EPYC, Intel Xeon)."]}